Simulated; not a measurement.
{"formula": "MnPt7Sb2", "space_group": "I4/mmm", "property": "magnetic ground state among collinear orders", "method": {"name": "r²SCAN", "program": "dft", "known_error": "On metals of V to Ni other than oxides and halides in our tests, it told rightly whether a magnet has a net moment or is an antiferromagnet in 82 of 96, made strong magnets' net moments 14% too large on average, and gave moments to 13 of 22 that have no magnetic order. Its competing phases and elements may have used any of our builds. Put on one zero, their energies agreed within 0.13 meV per atom in nine of ten, but about one magnetic run in fifty ended in another state."}, "notes": ["The moments are spins alone, and a site's is that within a sphere whose radius is about 0.4 of its atom's shortest bond.", "A label such as Pt1 counts that element's sites, in the structure's order.", "The values with spin–orbit coupling rest on a further run, with no atom moved and the spins started along c. All the others leave it out.", "Plain r²SCAN's moments in the antiferromagnetic metals that we tested were about right where the measured ones are large, but 1 to 2 μB too high where those are about 2 μB or less. Plain r²SCAN also gives moments, small or large, to many metals that have no magnetic order."], "caution": "Some of these results are doubtful; see the notes after them.", "values": {"magnetic_order": "antiferromagnetic", "kind_of_order_is_decided_in_this_method": false, "net_moment_μB_per_formula_unit": 0.0, "site_moments_μB": {"Mn": [4.14, -4.14], "Pt1": [0.13, -0.13], "Pt3": [0.06, -0.06]}, "with_spin_orbit": {"sizes_of_spin_moments_μB": {"Mn": 4.13}}, "without_it_on_the_same_k_points": {"sizes_of_spin_moments_μB": {"Mn": 4.15}}, "list_of_orders": [{"order": "the ground state's order (spins opposed in none of the Mn–Mn pairs at 3.94 Å and all at 11.69 Å)", "energy_meV_per_magnetic_atom": -4.2}, {"order": "parallel spins", "energy_meV_per_magnetic_atom": 0}, {"order": "spins opposed in half of the Mn–Mn pairs at 3.94 Å and half at 11.69 Å", "energy_meV_per_magnetic_atom": 10.0}, {"order": "spins opposed in half of the Mn–Mn pairs at 3.94 Å and 3/4 at 11.69 Å", "energy_meV_per_magnetic_atom": 22}, {"order": "spins opposed in all of the Mn–Mn pairs at 3.94 Å and half at 11.69 Å", "energy_meV_per_magnetic_atom": 67}]}, "structure": {"cell": {"a": 3.94, "c": 22.672}, "sites": [["Mn", "2a", 0, 0, 0], ["Pt", "2b", 0, 0, 0.5], ["Pt", "4d", 0, 0.5, 0.25], ["Pt", "8g", 0, 0.5, 0.0867], ["Sb", "4e", 0, 0, 0.3328]], "relaxed_in": "r²SCAN", "starting_structure": "a calculated one from the Alexandria database"}, "ground_state": {"method": "r²SCAN", "program": "dft", "energy_above_hull_meV_per_atom": 12}, "notes_on_the_results": {"notes": ["By their coarse meshes of k-points, the list's energies can be several meV off.", "The magnetic order is undecided, since the lowest states are too close to rank with confidence. One of them has a net moment of 4.3 μB per formula unit, and the values are for another. Spins are parallel out to 11.14 Å, and opposed in all of the Mn–Mn pairs at 11.67 Å and in none at 11.82 Å. The spins form alternating (001) layers, 11.3 Å apart.", "This is the lowest state found from five collinear starts. The list's distances and energies, per Mn, are from rougher runs with fewer k-points, on the structure relaxed from parallel spins. With the two compared states relaxed and with the full k-points, this state lies 3.7 meV per Mn below parallel spins."]}}